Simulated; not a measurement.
{"formula": "ZrMoP", "space_group": "Pnma", "property": "optical response and colour of a metal", "method": {"name": "r²SCAN", "program": "dft", "known_error": "In our tests on 21 metals, its reflectance near 633 nm missed the measured one by 4 percentage points in the median, but by 19 to 28 in copper, TiN and AuAl₂, and in an earlier test by 38 in VN."}, "notes": ["The spectrum is that of independent particles, without local fields or spin–orbit coupling. The free electrons' damping isn't calculated, but taken as 0.1 eV. The transitions between bands are smeared by 0.1 eV, and their lifetimes, which would smooth peaks and dips, are left out.", "A reflectance is a flat surface's at normal incidence, and the colour is that of its mirror reflection in daylight. They and ε are means over polarisations. The film is free-standing and has that mean ε, and the sunlight is AM1.5G. The sphere is far smaller than the wavelength, and a value for a range is a mean over photon energy. The dip is the lowest clear local minimum from 390 to 750 nm, and its place is only rough.", "The lowest plasmon is taken as the first energy at which ε₁ rises through zero with an ε₂ under 2, or under 5 if that zero is sharp. The strongest peak of energy loss can lie far higher. Over 8 eV ε₁ often grazes zero, so the plasmon can be many eV wide, and another zero could have counted. Its energy hasn't been tested against measurement."], "values": {"unscreened_plasma_energy_of_free_electrons_eV": 4.01, "least_unscreened_plasma_energy_over_polarisations_eV": 3.11, "polarisation_of_plasmon_and_onset": "along a", "lowest_plasmon_eV": 20.64, "interband_onset_eV": null, "reflectance_percent": {"450 nm": 50, "550 nm": 52, "633 nm": 47, "650 nm": 47}, "permittivity_at_633_nm": {"ε1": 6.5, "ε2": 17}, "dip_in_reflectance": {"wavelength_nm": 650, "reflectance_percent": 47}, "interband_ε2": {"0.5 eV": 82, "0.75 eV": 57, "1 eV": 40, "1.25 eV": 27, "1.5 eV": 20, "2 eV": 18, "3 eV": 20, "5 eV": 11}, "colour_CIELAB": {"L*": 76, "a*": -3, "b*": 0, "C*": 3}, "sunlight_absorbed_by_an_opaque_piece_percent": 41, "daylight_through_a_10_nm_film_percent": 22, "width_of_hyperbolic_range_eV": 0.0, "absorption_of_a_small_sphere_in_water_um2_per_um3": {"400 to 700 nm": 12, "700 to 1350 nm": 5.8}, "mean_interband_ε2_from_800_to_2500_nm": 42}, "structure": {"cell": {"a": 6.84, "b": 3.503, "c": 8.049}, "sites": [["Zr", "4c", 0.036, 0.25, 0.1698], ["Mo", "4c", 0.1402, 0.25, 0.5595], ["P", "4c", 0.262, 0.25, 0.8592]], "relaxed_in": "r²SCAN", "starting_structure": "a calculated one from the Open Quantum Materials Database"}, "ground_state": {"method": "r²SCAN", "program": "dft", "energy_above_hull_meV_per_atom": 79, "magnetic_order": "none"}, "notes_on_the_results": {"notes": ["The free electrons' plasma energy is 4.01 eV (4.9 along a, 3.1 along b and 3.8 along c). The plasmon is given for light polarised along a, where the crystal conducts best. That polarisation's ε₁ first rises through zero at 1.85 eV, but with an ε₂ of 14 that is too damped to count as a plasmon. The lowest zero that is sharp, or has little loss, is the plasmon at 20.64 eV.", "Up to 8 eV, the mean ε₂ of the transitions between bands has local peaks of 22 at 3.2 eV and 12 at 5.2 eV. For light polarised along a, the ε₂ of the transitions between bands is already over 1 at 0.3 eV, the lowest energy that is looked at, so no onset is given. A clear window, in which it stays under 1 just above the plasmon, is looked for only where the plasmon lies under 5 eV.", "Between 0.5 and 5 eV, a small sphere of it in water absorbs with its most prominent peak at 4.44 eV, where its cross-section for each volume is 45 μm² per μm³ and ε is −0.43 + 8.4i for the polarisation that absorbs most. The sphere's plasmon needs ε₁ near −3.5 and a small ε₂.", "From 6.30 eV to 7.20 eV, ε₁ is negative for one polarisation and positive for another, and that is the widest of several such stretches. But to count as hyperbolic it has to be larger in size than ε₂ in both, and no such range is 0.05 eV wide. Within that stretch it comes nearest at 6.76 eV, where ε is −0.44 + 8.2i along a, −2.3 + 8.4i along b and 1.6 + 8.1i along c.", "The remaining notes are on the crystal's structure and ground state.", "The crystal lies 79 meV per atom above another structure of this formula, one from the Materials Project in space group P-62m."]}, "run_times": {"this_property": ["r²SCAN single point with independent-particle optics (12 atoms, 320 k-points, 160-point k-mesh for the optics, 162 bands, k·p interpolation between the k-points): 3.1 min on 4 vCPUs (Intel Xeon)."]}}